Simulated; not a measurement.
{"formula": "LaCo6Si4", "space_group": "P-6m2", "property": "electric field gradients and quadrupole couplings", "method": {"name": "r²SCAN", "program": "dft", "known_error": "In our tests on 74 crystals, none a known magnet or with a U, 83 quadrupole couplings lay typically 10% from the measured ones, but small ones can be far off, and in four salts with nearly degenerate d orbitals Fe's Mössbauer splittings were mostly 1.6 to 3 times too large."}, "notes": ["The gradients are for atoms at rest. Vzz is the tensor's principal value of largest size. A coupling is the size of eQVzz/h, for the isotope's tabulated quadrupole moment Q (Stone, IAEA, INDC(NDS)-0833, 2021). A site's number counts its element's sites in the structure's order.", "The remaining notes are on the crystal's structure and ground state.", "r²SCAN puts the magnetic metals Cr, Fe and Co too low in energy beside many of their compounds, so one that has been made can seem unstable, most of all where that element is among its competing phases.", "r²SCAN can give a metal moments that are too large, or that the real one lacks, and can choose the wrong order."], "caution": "Some of these results are doubtful; see the notes after them.", "values": {"sites": {"La": {"Vzz_1e21_V_per_m2": -4.14, "asymmetry": 0.0, "isotope": "139La", "quadrupole_coupling_size_MHz": 20.6, "highest_NQR_line_MHz": 4.42}, "Co1": {"Vzz_1e21_V_per_m2": 1.4, "asymmetry": 0.79, "Vzz_axis": "at right angles to c", "isotope": "59Co", "quadrupole_coupling_size_MHz": 14.2, "highest_NQR_line_MHz": 2.85}, "Co2": {"Vzz_1e21_V_per_m2": -1.01, "asymmetry": 0.54, "Vzz_axis": "at right angles to c", "isotope": "59Co", "quadrupole_coupling_size_MHz": 10.2, "highest_NQR_line_MHz": 2.13}, "Si1": {"Vzz_1e21_V_per_m2": -0.52, "asymmetry": 0.04}, "Si2": {"Vzz_1e21_V_per_m2": 2.96, "asymmetry": 0.22}}}, "structure": {"cell": {"a": 6.623, "c": 3.657}, "sites": [["La", "1a", 0, 0, 0], ["Co", "3j", 0.5347, 0.4653, 0], ["Co", "3k", 0.2081, 0.7919, 0.5], ["Si", "1c", "1/3", "2/3", 0], ["Si", "3k", 0.796, 0.204, 0.5]], "relaxed_in": "r²SCAN", "starting_structure": "a calculated one from the Alexandria database"}, "ground_state": {"method": "r²SCAN", "program": "dft", "energy_above_hull_meV_per_atom": 44, "magnetic_order": "antiferromagnetic"}, "notes_on_the_results": {"notes": ["By Löwdin's projections, Co1's d orbitals hold 8.01 electrons, and dxy + dx²−y² − (dxz + dyz)/2 − dz² is +0.03, with z along the axis of Vzz; Co2's d orbitals hold 7.94 electrons, and dxy + dx²−y² − (dxz + dyz)/2 − dz² is +0.03, with z along the axis of Vzz. These counts move charge from anions to cations, so they compare only between sites with like neighbours, and to about 0.03 electron. A positive imbalance makes Vzz more positive, but uneven p orbitals, which aren't counted, often outweigh it.", "At La, Si1 and Si2, a coarser mesh of k-points may change the gradient by up to a quarter, or by 0.04 × 10²¹ V/m² where it is small.", "The gradients are those of the magnetic state, whose order, uneven filling of the orbitals or slight distortion can give a site a gradient or an asymmetry that the structure's symmetry forbids. Where it makes a site's atoms differ, the largest is given. Vzz runs from +1.22 to +1.40 at Co1, from −1.01 to −0.67 at Co2 and from +2.73 to +2.96 at Si2. An NQR line leaves out the hyperfine field of that order, which would split it."]}, "run_times": {"this_property": ["r²SCAN single point with electric field gradients, 2 runs (22 atoms, spin-polarised): 3.1 min (384 k-points) and 6.3 min (720 k-points) on 16 vCPUs (AMD EPYC).", "r²SCAN single point (22 atoms, 384 k-points, spin-polarised): 4.0 min on 16 vCPUs (AMD EPYC).", "Together these used 3.6 vCPU-hours."]}}